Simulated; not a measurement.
{"formula": "HfTa5Ru6", "space_group": "Cmmm", "property": "relaxed structure and formation energy", "method": {"name": "r²SCAN", "program": "our DFT code", "known_error": "On alloys and other crystals with few anions or none in our tests, it missed measured formation enthalpies by 0.05 eV per atom and volumes by 1.5% on average. Its competing phases and elements may have used any of our builds. Put on one zero, their energies agreed within 0.13 meV per atom in nine of ten, but about one magnetic run in fifty ended in another state."}, "notes": ["A learned potential took the relaxation's first steps, and DFT finished it. No distortion of lower symmetry was looked for, except any that an order of spins or orbitals brings, so the crystal may be unstable against one.", "The values with spin–orbit coupling rest on a further run, with no atom moved. All the others leave it out. In our tests on six compounds, our DFT code and VASP differed by 0.01 eV per atom on average in the coupling's effect on the formation energy.", "The hull is built from a list of measured and predicted phases of these elements, in the same method. Most of those were relaxed by a learned potential and then loosely by DFT, which in a few left the potential's cell as it was.", "In our tests the cohesive energies of 22 transition metals missed by 0.4 eV per atom on average, and a compound carries its elements' errors in proportion.", "The states at the Fermi level are averaged over about 0.1 eV.", "A label such as Ta1 counts that element's sites, in the structure's order.", "The formation energy is relative to hcp Hf, bcc Ta and hcp Ru.", "Our list of phases has no other structure of this formula, so none was compared."], "structure": {"cell": {"a": 4.363, "b": 13.075, "c": 6.713}, "sites": [["Hf", "2a", 0, 0, 0], ["Ta", "2d", 0, 0, 0.5], ["Ta", "4i", 0, 0.3262, 0], ["Ta", "4j", 0, 0.3347, 0.5], ["Ru", "4l", 0, 0.5, 0.2552], ["Ru", "8n", 0, 0.168, 0.2681]], "relaxed_in": "r²SCAN", "before_relaxation": {"source": "a calculated one from the Alexandria database", "space_group": "Cmmm", "cell": {"a": 4.382, "b": 13.147, "c": 6.767}, "sites": [["Hf", "2a", 0, 0, 0], ["Ta", "2d", 0, 0, 0.5], ["Ta", "4i", 0, 0.3264, 0], ["Ta", "4j", 0, 0.3349, 0.5], ["Ru", "4l", 0, 0.5, 0.2531], ["Ru", "8n", 0, 0.168, 0.267]]}}, "values": {"formation_energy_eV_per_atom": -0.427, "energy_above_hull_meV_per_atom": 75, "cohesive_energy_eV_per_atom": 7.42, "band_gap_eV": 0.0, "states_at_fermi_level_per_eV_per_atom": 0.94, "unenhanced_sommerfeld_coefficient_mJ_per_K2_per_mol_of_atoms": 2.2, "density_g_per_cm3": 14.65, "volume_Å3_per_atom": 15.96, "magnetic_order": "none", "formation_energy_with_spin_orbit_eV_per_atom": -0.438, "band_gap_with_spin_orbit_eV": 0.0, "states_at_fermi_level_with_spin_orbit_per_eV_per_atom": 0.92, "dimensions_of_bonding": 3, "is_polar": false, "nearest_neighbours_Å": {"Ta–Ru": 2.68, "Hf–Ru": 2.77}, "neighbours": {"Hf": "8 Ru (4 at 2.77 and 4 at 2.84 Å) and 6 Ta (4 at 3.15 and 2 at 3.36 Å)", "Ta1": "8 Ru (4 at 2.69 and 4 at 2.73 Å), 4 Ta at 3.07 Å and 2 Hf at 3.36 Å", "Ta2": "8 Ru (2 at 2.74, 4 at 2.83 and 2 at 2.85 Å), 4 Ta (2 at 2.95 and 2 at 3.36 Å) and 2 Hf at 3.15 Å", "Ta3": "8 Ru (6 at 2.68 and 2 at 2.71 Å) and 6 Ta (2 at 3.07, 2 at 3.11 and 2 at 3.36 Å)", "Ru1": "6 Ta (2 at 2.71, 2 at 2.73 and 2 at 2.85 Å), 2 Hf at 2.77 Å and 4 Ru at 3.10 Å", "Ru2": "7 Ta at 2.68 to 2.83 Å, 1 Hf at 2.84 Å and 5 Ru (2 at 3.06, 2 at 3.10 and 1 at 3.11 Å)"}, "lowest_mixture_of_other_formulas": [{"formula": "TaRu", "space_group": "P2/m", "share_of_atoms": 0.833, "formation_energy_eV_per_atom": -0.429, "structure_is_from": "our own calculations"}, {"formula": "HfRu", "space_group": "Pm-3m", "share_of_atoms": 0.167, "formation_energy_eV_per_atom": -0.864, "structure_is_from": "the Materials Project"}], "energy_above_that_mixture_meV_per_atom": 75}, "notes_on_the_results": {"notes": ["No lower state came from starting with parallel or opposed spins. The first, coarse run had moments, which died in the relaxation."]}, "run_times": {"relaxation_and_ground_state": ["The learned potential PET-MAD, first guess at the structure, which DFT may not use (12 atoms): 17 s on 4 vCPUs (AMD EPYC).", "Our DFT code, r²SCAN single point, 15 runs (12 atoms): from 19 s (48 k-points, spin-polarised) to 67 s (160 k-points, spin-polarised, light settings) on 4 vCPUs (Intel Xeon), summing to 10 min.", "Our DFT code, r²SCAN single point, 6 runs: from 11 s (12 atoms, 160 k-points, spin-polarised, light settings) to 69 s (24 atoms, 96 k-points, spin-polarised, light settings) on 16 vCPUs, summing to 4.1 min.", "Our DFT code, r²SCAN relaxation, 3 runs (12 atoms): from 16 s (480 k-points, 4 steps) to 43 s (192 k-points, spin-polarised, 14 steps) on 16 vCPUs (AMD EPYC), summing to 92 s.", "Our DFT code, r²SCAN single point with band energies (12 atoms, 216 k-points, bands at 214 k-points): 11 s on 16 vCPUs (AMD EPYC).", "Our DFT code, r²SCAN single point with density of states (12 atoms, 144 k-points, 1,152-point k-mesh for the density of states): 12 s on 16 vCPUs (AMD EPYC).", "Our DFT code, r²SCAN+SOC single point with density of states (12 atoms, 144 k-points, 1,152-point k-mesh for the density of states): 42 s on 16 vCPUs (AMD EPYC).", "Together these used 2.5 vCPU-hours."]}}